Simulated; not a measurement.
{"formula": "FeNbF6", "space_group": "P-1", "property": "band gap", "method": {"name": "HSE06, without phonons or spin–orbit coupling", "program": "dft", "known_error": "In our tests on 44 magnetic insulators of 3d metals, HSE06 missed the measured gap, mostly an edge of absorption, by 0.7 eV on average, and was usually too wide."}, "notes": ["The least direct gap is taken within one spin.", "An atomic sphere holds only a third to three quarters of a 4d or 5d ion's spin.", "Coordinates of k are in the reciprocal axes of the conventional cell.", "The remaining notes are on the crystal's structure and ground state.", "r²SCAN+U can choose the wrong magnetic order, or give one to a crystal that really has none."], "structure": {"cell": {"a": 5.17, "b": 5.207, "c": 5.779, "alpha": 90.35, "beta": 119.18, "gamma": 118}, "sites": [["Fe", "1a", 0, 0, 0], ["Nb", "1g", 0, 0.5, 0.5], ["F", "2i", 0.1161, 0.2617, 0.7499], ["F", "2i", 0.1182, 0.3741, 0.2621], ["F", "2i", 0.5049, 0.1299, 0.2516]], "relaxed_in": "r²SCAN+U (U = 2.5 eV on Fe)", "starting_structure": "a measured one from the Crystallography Open Database"}, "values": {"band_gap_eV": 2.16, "gap_type": "indirect", "valence_top_at": "zone-boundary point k = (0, 0, 0.5)", "conduction_bottom_at": "Γ", "least_direct_gap_eV": 2.32, "least_direct_gap_at": "zone-boundary point k = (−0.5, 0.5, 0.5)", "sizes_of_the_largest_moments_within_atomic_spheres_μB": {"Fe": 3.46, "Nb": 0.48}}, "ground_state": {"method": "r²SCAN+U", "program": "dft", "energy_above_hull_meV_per_atom": 2, "band_gap_eV": 0.66, "magnetic_order": "ferrimagnetic"}, "notes_on_the_results": {"notes": ["Both edges belong to the minority spin."]}, "run_times": {"this_property": ["HSE06 single point with band energies (8 atoms, 4×4×4 k-mesh, bands at 1 k-point, spin-polarised): 1.8 min on 16 vCPUs (AMD EPYC)."]}}